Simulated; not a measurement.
{"formula": "Ga(NH3)F3", "space_group": "Aem2", "property": "Seebeck coefficient against doping and temperature", "of": {"carriers": "holes"}, "method": {"name": "Boltzmann equation at a constant relaxation time, on r²SCAN's bands with spin–orbit coupling and without rVV10", "program": "The DFT code and BoltzTraP2 26.3.1", "known_error": "In our only tests with gaps over 1 eV in r²SCAN, on three oxides and TiCoSb, whose gaps reach 2.2 eV, it fell short of all 14 measured coefficients, typically by a third."}, "notes": ["BoltzTraP2 interpolated the bands from 164 k-points that symmetry leaves distinct, and misses further points near the edges by about 1 meV.", "Each mass is that of one parabolic band with as many holes and the same conductivity or Seebeck coefficient.", "The values without an axis are for grains of all orientations side by side.", "While one sign of carrier conducts, the coefficient depends on how the relaxation time changes with energy, and not on its length. The second set of values has scattering in proportion to the density of states, which in doped crystals missed measurements by more, nearly always falling short, and sometimes had the wrong sign.", "Doping only moves the Fermi level in the static crystal's bands, which is crude at 10²¹ per cm³. Phonon drag and polarons are left out, and whether the crystal can be so doped or so heated isn't calculated.", "The remaining notes are on the crystal's structure and ground state.", "The gap in r²SCAN+rVV10 is typically 20 to 30% too narrow, by our tests."], "caution": "Some of these results are doubtful; see the notes after them.", "values": {"net_doping_per_cm3": [1e+18, 1e+19, 1e+20, 1e+21], "seebeck_coefficient_microvolt_per_K": {"300 K": [824, 626, 428, 233], "600 K": [872, 673, 475, 276], "900 K": [893, 695, 496, 297]}, "seebeck_coefficient_with_scattering_by_density_of_states_microvolt_per_K": {"300 K": [762, 564, 368, 193], "600 K": [878, 680, 482, 288], "900 K": [912, 714, 516, 318]}, "seebeck_coefficient_by_axis_microvolt_per_K": {"a": {"300 K": [837, 639, 441, 244], "600 K": [875, 677, 479, 279], "900 K": [895, 696, 498, 298]}, "b": {"300 K": [828, 630, 432, 237], "600 K": [875, 676, 478, 279], "900 K": [895, 696, 498, 298]}, "c": {"300 K": [801, 603, 405, 210], "600 K": [860, 662, 464, 265], "900 K": [887, 688, 490, 291]}}, "conductivity_over_relaxation_time_1e18_per_ohm_m_s": {"300 K": [0.0037, 0.037, 0.37, 3.5], "600 K": [0.0028, 0.028, 0.28, 2.7], "900 K": [0.0023, 0.023, 0.23, 2.2]}, "conductivity_over_relaxation_time_by_axis_1e18_per_ohm_m_s": {"a": {"300 K": [0.0038, 0.038, 0.37, 3.7], "600 K": [0.003, 0.03, 0.3, 2.9], "900 K": [0.0025, 0.025, 0.25, 2.4]}, "b": {"300 K": [0.0046, 0.046, 0.46, 4.4], "600 K": [0.0035, 0.035, 0.35, 3.4], "900 K": [0.0029, 0.029, 0.29, 2.9]}, "c": {"300 K": [0.0029, 0.029, 0.29, 2.6], "600 K": [0.0019, 0.019, 0.18, 1.8], "900 K": [0.0015, 0.015, 0.15, 1.4]}}, "fermi_level_below_the_valence_band_top_eV": {"300 K": [-0.18, -0.12, -0.06, 0.0], "600 K": [-0.42, -0.31, -0.19, -0.06], "900 K": [-0.68, -0.5, -0.32, -0.14]}, "conductivity_mass_in_electron_masses": {"300 K": [7.5, 7.5, 7.6, 7.9], "600 K": [10, 10, 10, 11], "900 K": [12, 12, 12, 13]}, "seebeck_mass_in_electron_masses": {"300 K": [13, 13, 13, 13], "600 K": [9.4, 9.4, 9.3, 9.0], "900 K": [7.3, 7.4, 7.3, 7.1]}, "highest_power_factor_over_relaxation_time_1e10_W_per_m_K2_s": {"300 K": 19, "600 K": 20, "900 K": 20}, "doping_at_that_power_factor_per_cm3": {"300 K": 1e+21, "600 K": 1e+21, "900 K": 1e+21}, "seebeck_coefficient_at_that_power_factor_microvolt_per_K": {"300 K": 233, "600 K": 276, "900 K": 297}, "gap_of_these_bands_eV": 6.39}, "structure": {"cell": {"a": 5.416, "b": 5.428, "c": 9.566}, "sites": [["Ga", "4c", 0.2514, 0.25, 0], ["N", "4c", 0.2022, 0.25, 0.2038], ["H", "4c", 0.0198, 0.25, 0.2319], ["H", "8d", 0.2813, 0.0981, 0.2481], ["F", "4a", 0, 0, 0.4765], ["F", "4b", 0.5, 0, 0.0175], ["F", "4c", 0.2951, 0.25, 0.8087]], "relaxed_in": "r²SCAN+rVV10", "starting_structure": "a measured one from the Crystallography Open Database"}, "ground_state": {"method": "r²SCAN+rVV10", "program": "dft", "energy_above_hull_meV_per_atom": 0, "magnetic_order": "none"}, "notes_on_the_results": {"notes": ["The holes are so heavy that they may hop rather than move in bands, which the calculation assumes.", "The bands have a gap of 6.39 eV, against a gap of 6.39 eV without spin–orbit coupling.", "Within 0.3 eV of their top, the valence bands have maxima at a point near k = (0.5, 0.52, 0) (2 valleys), at the zone-boundary point k = (0.5, 0.5, 0.5) (one valley, 0.07 eV lower) and at Γ (one valley, 0.23 eV lower). Here k is in the reciprocal axes of the conventional cell. Valleys with a barrier of under 15 meV between them count as one.", "The highest power factor is sought among the dopings of 10¹⁷ to 10²¹ per cm³ that give the coefficient the carriers' own sign, and leave the Fermi level within 0.5 eV of the gap. At 300, 600 and 900 K it is still rising at one of those limits."]}, "run_times": {"this_property": ["r²SCAN single point, 2 runs (16 atoms): 11 s (72 k-points) and 22 s (256 k-points) on 4 vCPUs (AMD EPYC).", "r²SCAN single point with band energies (16 atoms, 72 k-points, bands at 101 k-points): 8 s on 16 vCPUs (AMD EPYC).", "r²SCAN single point with band energies, 2 runs (16 atoms, 72 k-points): 11 s (bands at 14 k-points) and 11 s (bands at 17 k-points) on 4 vCPUs (AMD EPYC).", "r²SCAN+SOC single point with band energies, 3 runs (16 atoms, 72 k-points): from 15 s (bands at 58 k-points) to 27 s (bands at 119 k-points) on 16 vCPUs (Intel Xeon), summing to 58 s.", "BoltzTraP2, band interpolation and Boltzmann transport (16 atoms, 22 bands, 164 irreducible k-points): 11 s on 4 vCPUs (AMD EPYC).", "BoltzTraP2, band interpolation and search for valleys (16 atoms, 22 bands, 164 irreducible k-points): 4 s on 4 vCPUs (AMD EPYC).", "Together these used 22 vCPU-minutes."]}}